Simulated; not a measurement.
{"formula": "BaIrF6", "space_group": "R-3", "property": "band gap", "method": {"name": "HSE06, without phonons or spin–orbit coupling", "program": "The DFT code (and the DFT code for the ground state's spin–orbit coupling)", "known_error": "In our one test on a magnet of a 4d or 5d metal HSE06's gap was about 2 eV wider than the measured one, and in 44 magnetic insulators of 3d metals it missed by 0.7 eV on average."}, "notes": ["The least direct gap is taken within one spin.", "HSE06's band edges were sought on its k-mesh, at points where the ground state's bands lie at or near their edges, and where its own levels pointed to a narrower gap. So a place that symmetry doesn't fix is usually taken from those bands, and is only rough.", "Spin–orbit coupling, which is left out, may change this gap.", "An atomic sphere holds only a third to three quarters of a 4d or 5d ion's spin.", "Coordinates of k are in the reciprocal axes of the conventional cell.", "The remaining notes are on the crystal's structure and ground state.", "The magnetic orders were compared without spin–orbit coupling, which is strong on Ir, and can change which is lowest.", "r²SCAN can choose the wrong magnetic order, or give one to a crystal that really has none."], "caution": "The crystal's structure or ground state is in some doubt; see the notes after the results.", "values": {"band_gap_eV": 2.15, "gap_type": "indirect", "valence_top_at": "zone-boundary point k = (0.5, 0, 0.5)", "conduction_bottom_at": "zone-boundary point k = (0.5, 0.5, 0)", "least_direct_gap_eV": 2.24, "least_direct_gap_at": "near k = (0.14, 0.62, 0.19)", "band_gap_with_spin_orbit_eV": null, "sizes_of_the_largest_moments_within_atomic_spheres_μB": {"Ir": 0.54}}, "structure": {"cell": {"a": 7.387, "c": 7.267}, "sites": [["Ba", "3a", 0, 0, 0], ["Ir", "3b", 0, 0, 0.5], ["F", "18f", 0.068, 0.2318, 0.6664]], "relaxed_in": "r²SCAN", "starting_structure": "a measured one from the Crystallography Open Database"}, "ground_state": {"method": "r²SCAN", "program": "The DFT code, and the DFT code for spin–orbit coupling, in r²SCAN's locally collinear form", "energy_above_hull_meV_per_atom": 0, "band_gap_eV": 0.58, "band_gap_with_spin_orbit_eV": 0.78, "magnetic_order": "ferromagnetic", "kind_of_order_is_decided_in_this_method": false}, "notes_on_the_results": {"notes": ["Both edges belong to the minority spin.", "HSE06 with spin–orbit coupling isn't set up here for magnets. The change that the coupling makes in r²SCAN would leave a gap of 2.35 eV, but what it does to this partly filled shell there needn't hold in HSE06.", "The remaining notes are on the crystal's structure and ground state.", "Learned potentials relaxed some other structures of this formula and put them higher, and DFT didn't calculate them, so one may still be lower.", "The magnetic order is undecided, since the lowest states are too close to rank with confidence.", "A distortion to a lower symmetry strains the crystal by up to 2.4% and shifts atoms by up to 0.02 Å, which is averaged out in the structure that is given.", "Spin–orbit coupling takes the ground state's largest spin moment from 0.52 to 0.06 μB.", "The two runs' gaps are 0.80 eV with the coupling and 0.60 eV without it, and the gap that is given adds that change to the ground state's own. The spins' common axis was held where it started, and another may be lower in energy.", "With spin–orbit coupling, Ir's spin density can point many ways within each atom, and r²SCAN has no unique form for that. The run with it takes the locally collinear form, which follows the spin's direction at each point. The gap and Ir's spin can depend strongly on that choice, and on the code. The projected form, which is the DFT code's default and takes only the spin along one axis, tends to give narrower gaps, and the multicollinear form wider ones. None is known to be the most accurate."]}, "run_times": {"this_property": ["HSE06 single point with band energies (8 atoms, 75 k-points, bands at 7 k-points, spin-polarised): 3.5 min on 16 vCPUs (AMD EPYC)."]}}